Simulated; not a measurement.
{"formula": "Mn3N2", "space_group": "R-3c", "property": "relaxed structure and formation energy", "method": {"name": "r²SCAN", "program": "dft", "known_error": "On magnetic metals in our tests, it missed measured formation enthalpies by 0.08 eV per atom and volumes by 2% on average. Its competing phases and elements may have used any of our builds. Put on one zero, their energies agreed within 0.13 meV per atom in nine of ten, but about one magnetic run in fifty ended in another state."}, "notes": ["A learned potential took the relaxation's first steps, and DFT finished it. No distortion of lower symmetry was looked for, except any that an order of spins or orbitals brings, so the crystal may be unstable against one.", "The hull is built from a list of measured and predicted phases of these elements, in the same method. Most of those were relaxed by a learned potential and then loosely by DFT, which in a few left the potential's cell as it was.", "In our tests the cohesive energies of 22 transition metals missed by 0.4 eV per atom on average, and a compound carries its elements' errors in proportion.", "The states at the Fermi level are averaged over about 0.1 eV.", "The formation energy is relative to antiferromagnetic δ-Mn (lower in r²SCAN than its usual form) and N₂ molecules.", "r²SCAN can give a metal moments that are too large, or that the real one lacks, and can choose the wrong order.", "r²SCAN's large moments on Mn made several metals' volumes over 5% too large in our tests."], "values": {"formation_energy_eV_per_atom": -0.47, "energy_above_hull_meV_per_atom": 115, "cohesive_energy_eV_per_atom": 4.32, "band_gap_eV": 0.0, "states_at_fermi_level_per_eV_per_atom": 0.27, "unenhanced_sommerfeld_coefficient_mJ_per_K2_per_mol_of_atoms": 0.64, "density_g_per_cm3": 5.96, "volume_Å3_per_atom": 10.74, "magnetic_order": "antiferromagnetic", "kind_of_order_is_decided_in_this_method": true, "net_moment_μB_per_formula_unit": 0.0, "dimensions_of_bonding": 3, "is_polar": false, "nearest_neighbours_Å": {"Mn–N": 2.01}, "neighbours": {"Mn": "4 N (2 at 2.01 and 2 at 2.14 Å) and 12 Mn at 2.85 to 2.97 Å", "N": "6 Mn (3 at 2.01 and 3 at 2.14 Å)"}, "lowest_mixture_of_other_formulas": [{"formula": "Mn2N", "space_group": "P4_2/mnm", "share_of_atoms": 0.6, "formation_energy_eV_per_atom": -0.489, "structure_is_by_analogy": true}, {"formula": "MnN", "space_group": "Fm-3m", "share_of_atoms": 0.4, "formation_energy_eV_per_atom": -0.587, "structure_is_from": "the Materials Project"}], "energy_above_that_mixture_meV_per_atom": 59}, "measured": ["Measured on Mn3N2 (I4/mmm): formation enthalpy -191.63 kJ/mol (298 K).", "Measured on Mn3N2 (η, I4/mmm): formation enthalpy -191.6 kJ/mol (298 K)."], "structure": {"cell": {"a": 5.073, "c": 14.455}, "sites": [["Mn", "18e", 0.324, 0, 0.25], ["N", "12c", 0, 0, 0.1556]], "relaxed_in": "r²SCAN", "before_relaxation": {"source": "a calculated one from the Alexandria database", "space_group": "R-3c", "cell": {"a": 4.835, "c": 13.635}, "sites": [["Mn", "18e", 0.3206, 0, 0.25], ["N", "12c", 0, 0, 0.1547]]}}, "notes_on_the_results": {"notes": ["Through its 4 N, Mn shares edges with 4 Mn, and corners with 12 Mn (Mn–N–Mn 91 to 172°).", "The crystal lies 115 meV per atom above another structure of this formula, one from the Materials Project in space group I4/mmm. That structure has a formation energy of −0.585 eV per atom and 10.6 Å³ per atom, and is listed with 5 atoms in its primitive cell. On its own mesh of k-points, that structure's gap is zero in r²SCAN (a full calculation may find another magnetic order, and a gap that differs by about 1 eV). The Materials Project or the COD lists a sample in that space group.", "In its magnetic order, a distortion strains the crystal by up to 1.8% and shifts atoms by up to 0.05 Å, which is averaged out in the structure that is given. Before that averaging, 1/3 of Mn has 4 N (2 at 2.04 and 2 at 2.07 Å) and 2/3 has 4 N at 1.95 to 2.18 Å.", "It has no gap, as the valence and conduction bands overlap, by at least 0.55 eV."]}, "run_times": {"relaxation_and_ground_state": ["The learned potential PET-OMat, first guess at the structure, which DFT may not use (10 atoms): 14 s on 4 vCPUs (AMD EPYC).", "r²SCAN single point, 9 runs (10 atoms): from 7 s (100 k-points, spin-polarised) to 17 s (8×8×8 k-mesh, spin-polarised, light settings) on 4 vCPUs (AMD EPYC), summing to 1.9 min.", "r²SCAN single point, 20 runs (spin-polarised): from 8 s (10 atoms, 432 k-points, light settings) to 22 s (20 atoms, 420 k-points) on 16 vCPUs, summing to 4.3 min.", "r²SCAN relaxation, 6 runs (spin-polarised): from 9 s (10 atoms, 196 k-points, 2 steps) to 37 s (20 atoms, 200 k-points, 10 steps) on 16 vCPUs (AMD EPYC), summing to 2.0 min.", "r²SCAN single point with band energies, 3 runs (20 atoms, 420 k-points, spin-polarised): from 22 s (bands at 10 k-points) to 63 s (bands at 311 k-points) on 16 vCPUs (AMD EPYC), summing to 1.9 min.", "Together these used 2.3 vCPU-hours."]}}